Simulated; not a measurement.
{"formula": "Ce3UO8", "space_group": "R-3m", "property": "relaxed structure and formation energy", "method": {"name": "r²SCAN+U (U = 1 eV on Ce and 1 eV on uranium)", "program": "dft", "known_error": "On oxides and halides of Ce and uranium in our tests, it missed measured formation enthalpies by 0.04 eV per atom on average."}, "notes": ["A learned potential took the relaxation's first steps, and DFT finished it. No distortion of lower symmetry was looked for, except any that an order of spins or orbitals brings, so the crystal may be unstable against one.", "The values with spin–orbit coupling rest on a further run, with no atom moved and the spins started along c. All the others leave it out.", "The hull is built from a list of measured and predicted phases of these elements, in the same method. Most of those were relaxed by a learned potential and then loosely by DFT, which in a few left the potential's cell as it was.", "The energies of the metals with a U, and of O₂, F₂ and Cl₂, each have a shift that is fitted to measured formation enthalpies.", "The states at the Fermi level are averaged over about 0.1 eV.", "A label such as Ce1 counts that element's sites, in the structure's order.", "The formation energy is relative to Ce's fitted energy, uranium's fitted energy and O₂'s fitted energy.", "Our list of phases has no other structure of this formula, so none was compared.", "The relaxed crystal is itself among the listed phases, one from the Materials Project.", "The moments on uranium are the spins alone, without the orbital moment, which opposes the spin and is usually as large or larger. The real moments on uranium, and their order, may be quite different, or they may vanish.", "Uranium has no stable isotope, so this crystal is radioactive.", "The formation energy isn't corrected for spin–orbit coupling.", "r²SCAN+U can choose the wrong magnetic order, or give one to a crystal that really has none."], "caution": "Some of these results are doubtful; see the notes after them.", "structure": {"cell": {"a": 3.891, "c": 37.265}, "sites": [["Ce", "3a", 0, 0, 0], ["Ce", "6c", 0, 0, 0.2502], ["U", "3b", 0, 0, 0.5], ["O", "6c", 0, 0, 0.0635], ["O", "6c", 0, 0, 0.1833], ["O", "6c", 0, 0, 0.3128], ["O", "6c", 0, 0, 0.4429]], "relaxed_in": "r²SCAN+U (U = 1 eV on Ce and 1 eV on uranium)", "before_relaxation": {"source": "a calculated one from the Alexandria database", "space_group": "R-3m", "cell": {"a": 3.878, "c": 37.603}, "sites": [["Ce", "3a", 0, 0, 0], ["Ce", "6c", 0, 0, 0.2502], ["U", "3b", 0, 0, 0.5], ["O", "6c", 0, 0, 0.0647], ["O", "6c", 0, 0, 0.184], ["O", "6c", 0, 0, 0.3117], ["O", "6c", 0, 0, 0.443]]}}, "values": {"formation_energy_eV_per_atom": -3.77, "energy_above_hull_meV_per_atom": 3, "band_gap_eV": 0.0, "states_at_fermi_level_per_eV_per_atom": 0.44, "unenhanced_sommerfeld_coefficient_mJ_per_K2_per_mol_of_atoms": 1.04, "density_g_per_cm3": 8.02, "volume_Å3_per_atom": 13.57, "magnetic_order": "ferromagnetic", "kind_of_order_is_decided_in_this_method": false, "net_moment_μB_per_formula_unit": 2.0, "band_gap_with_spin_orbit_eV": 0.0, "states_at_fermi_level_with_spin_orbit_per_eV_per_atom": 0.47, "dimensions_of_bonding": 3, "is_polar": false, "nearest_neighbours_Å": {"U–O": 2.13, "Ce–O": 2.33}, "neighbours": {"Ce1": "8 O at 2.37 Å [CeO₈ cube]", "Ce2": "8 O at 2.33 to 2.49 Å [CeO₈ cube]", "U": "8 O (2 at 2.13 and 6 at 2.33 Å) [UO₈ cube]", "O1 and O3": "4 Ce at 2.33 to 2.37 Å", "O2": "3 U at 2.33 Å and 1 Ce at 2.49 Å", "O4": "1 U at 2.13 Å and 3 Ce at 2.45 Å"}, "shortest_distances_of_other_pairs_Å": {"Ce–Ce": 3.83, "Ce–U": 3.84, "U–U": 3.89}, "lowest_mixture_of_other_formulas": [{"formula": "Ce2UO6", "space_group": "P-3m1", "share_of_atoms": 0.75, "formation_energy_eV_per_atom": -3.775, "structure_is_from": "the Materials Project"}, {"formula": "CeO2", "space_group": "Fm-3m", "share_of_atoms": 0.25, "formation_energy_eV_per_atom": -3.768, "structure_is_from": "the Materials Project"}], "energy_above_that_mixture_meV_per_atom": 3}, "notes_on_the_results": {"notes": ["Through its 8 O, Ce1 shares edges with 12 Ce. Through its 8 O, Ce2 shares edges with 9 Ce and 3 U. Through its 8 O, U shares edges with 6 Ce and 6 U.", "The magnetic order is undecided, since the lowest states are too close to rank with confidence.", "An order of the f orbitals strains the crystal by up to 0.7%, which is averaged out in the structure that is given. Before that averaging, U has 8 O (2 at 2.13, 2 at 2.31 and 4 at 2.34 Å).", "Occupations of the f shells' natural orbitals, out of 1 for each spin, with U = 1 eV on Ce and 1 eV on uranium: Ce1, majority 0.14, 0.07 × 2, 0.06, 0.03 × 3 and minority 0.14, 0.06 × 3, 0.03 × 3; Ce2, majority 0.52, 0.09, 0.04, 0.03 × 2, 0.02 × 2 and minority 0.08, 0.03 × 2, 0.02 × 4; U, majority 0.98, 0.27, 0.19, 0.13, 0.12, 0.07 × 2 and minority 0.21, 0.15, 0.11, 0.10, 0.07, 0.05 × 2. These 5f orbitals are found without spin–orbit coupling, which would mix them, so the real states are combinations of them.", "The electrons with a U may settle in several states, and this is the lowest that a search found in this cell. The orbitals with a U have less symmetry than the starting structure, and the atoms were free to follow. The moment on Ce is the spin alone, without the orbital moment, which opposes the spin and is usually larger.", "The crystal comes out as a metal with its U, which suits insulators: a U favours moments, and an order of charges or orbitals that would open a gap can be missed."]}, "run_times": {"relaxation_and_ground_state": ["The learned potential PET-OMat, first guess at the structure, which DFT may not use (12 atoms): 11 s on 4 vCPUs (AMD EPYC).", "r²SCAN+U single point, 13 runs (12 atoms): from 33 s to 10 min (both of those: 100 k-points, spin-polarised) on 4 vCPUs (Intel Xeon), summing to 36 min.", "r²SCAN+U single point, 10 runs (24 atoms, 60 k-points, spin-polarised, light settings): 46 s to 12 min each on 16 vCPUs, summing to 37 min.", "r²SCAN+U search for the lowest filling of the orbitals, 3 runs (12 atoms, spin-polarised, light settings): from 30 s to 2.0 min (both of those: 15 k-points) on 4 vCPUs (Intel Xeon), summing to 3.2 min.", "r²SCAN+U relaxation, 8 runs (spin-polarised): from 4.5 min (12 atoms, 240 k-points, 7 steps) to 33 min (12 atoms, 676 k-points, 5 steps) on 16 vCPUs (Intel Xeon), summing to 2.0 h.", "r²SCAN+U single point with band energies, 2 runs (12 atoms, 676 k-points, spin-polarised): 2.2 min (bands at 421 k-points) and 2.5 min (bands at 108 k-points) on 16 vCPUs (Intel Xeon).", "r²SCAN+U single point with density of states (12 atoms, 128 k-points, 1,024-point k-mesh for the density of states, spin-polarised): 43 s on 16 vCPUs (Intel Xeon).", "r²SCAN+U+SOC single point with density of states (12 atoms, 128 k-points, 1,024-point k-mesh for the density of states): 4.8 min on 16 vCPUs (AMD EPYC).", "Together these used 47 vCPU-hours."]}}